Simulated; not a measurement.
{"formula": "BaNiS2", "space_group": "P4/nmm", "property": "optical response and colour of a metal", "method": {"name": "r²SCAN", "program": "dft", "known_error": "In our tests on 21 metals, its reflectance near 633 nm missed the measured one by 4 percentage points in the median, but by 19 to 28 in copper, TiN and AuAl₂, and in an earlier test by 38 in VN."}, "notes": ["The spectrum is that of independent particles, without local fields or spin–orbit coupling. The free electrons' damping isn't calculated, but taken as 0.1 eV. The transitions between bands are smeared by 0.1 eV, and their lifetimes, which would smooth peaks and dips, are left out.", "A reflectance is a flat surface's at normal incidence, and the colour is that of its mirror reflection in daylight. They and ε are means over polarisations. The film is free-standing and has that mean ε, and the sunlight is AM1.5G. The sphere is far smaller than the wavelength, and a value for a range is a mean over photon energy. The dip is the lowest clear local minimum from 390 to 750 nm, and its place is only rough.", "These are the figures of the magnetic order that is given, and can change much with that order. The plasma energy and colour can be far off if the moments are false. Its magnetic order, with its orbitals, has less symmetry than the structure, and so adds to any difference between polarisations. Domains, or warmth, would average that part out.", "The remaining notes are on the crystal's structure and ground state.", "Without a U, r²SCAN can turn an insulating sulfide or selenide with moments into a metal, as r²SCAN did GaV₄S₈ in our tests, though most such metals had no gap in HSE06 either.", "r²SCAN can give a metal moments that are too large, or that the real one lacks, and can choose the wrong order."], "caution": "Some of these results are doubtful; see the notes after them.", "structure": {"origin_choice": 2, "cell": {"a": 4.489, "c": 8.888}, "sites": [["Ba", "2c", 0.25, 0.25, 0.3044], ["Ni", "2c", 0.25, 0.25, 0.9168], ["S", "2a", 0.75, 0.25, 0], ["S", "2c", 0.25, 0.25, 0.6578]], "relaxed_in": "r²SCAN", "starting_structure": "a measured one from the Crystallography Open Database"}, "values": {"unscreened_plasma_energy_of_free_electrons_eV": null, "polarisation_of_plasmon_and_onset": "none, as they are those of the mean ε", "lowest_plasmon_eV": null, "interband_onset_eV": null, "reflectance_percent": {"450 nm": 20, "550 nm": 16, "633 nm": 20, "650 nm": 22}, "permittivity_at_633_nm": {"ε1": 3.0, "ε2": 3.3}, "dip_in_reflectance": {"wavelength_nm": 550, "reflectance_percent": 16}, "interband_ε2": {"0.5 eV": 14, "0.75 eV": 4.2, "1 eV": 1.6, "1.25 eV": 7.9, "1.5 eV": 9.5, "2 eV": 3.1, "3 eV": 3.2, "5 eV": 6.3}, "colour_CIELAB": {"L*": 49, "a*": 4, "b*": -5, "C*": 6}, "sunlight_absorbed_by_an_opaque_piece_percent": 72, "daylight_through_a_10_nm_film_percent": 73, "width_of_hyperbolic_range_eV": null, "absorption_of_a_small_sphere_in_water_um2_per_um3": {"400 to 700 nm": 12, "700 to 1350 nm": 7.2}, "mean_interband_ε2_from_800_to_2500_nm": 6.1}, "ground_state": {"method": "r²SCAN", "program": "dft", "energy_above_hull_meV_per_atom": 22, "magnetic_order": "antiferromagnetic"}, "notes_on_the_results": {"notes": ["In this method it is a semimetal, whose few free carriers depend on how the Fermi level is smeared. Their plasma energy comes out about 1.5 eV (1.7 across c and 0.9 along c), which is too rough to count as a value, and the plasmon gets none either.", "Up to 8 eV, the mean ε₂ of the transitions between bands has local peaks of 11 at 1.4 eV and 4.7 at 3.8 eV. It is already over 1 at 0.3 eV, the lowest energy that is looked at, so no onset is given.", "At 633 nm, depending on the polarisation, the reflectance runs from 17 to 22%, a contrast of 5 points.", "Between 0.5 and 5 eV, a small sphere of it in water absorbs with its most prominent peak at 1.78 eV, where its cross-section for each volume is 19 μm² per μm³ and ε is −0.15 + 4.7i for the polarisation that absorbs most. By 5 eV that cross-section has risen further, to 30. The sphere's plasmon needs ε₁ near −3.5 and a small ε₂.", "From 0.52 eV to 0.86 eV the crystal is hyperbolic: ε₁ is negative for one polarisation and positive for another, and in both larger in size than ε₂. The loss matters least at 0.66 eV, where ε is −7.4 + 7.0i across c and 7.3 + 4.5i along c. Its lower end is set by the negative ε₁, where ε is −32 + 34i across c. Its upper end is set by the negative ε₁, where ε is −3.3 + 3.3i across c.", "The order of its spins splits polarisations that the structure makes alike, so its contrast between polarisations and any hyperbolic range may owe something to that order, and aren't given as values.", "The remaining notes are on the crystal's structure and ground state.", "In its magnetic order, a distortion strains the crystal by up to 0.3%, which is averaged out in the structure that is given."]}, "run_times": {"this_property": ["r²SCAN single point with independent-particle optics (16 atoms, 240 k-points, 141 empty bands, spin-polarised): 85 min on 16 vCPUs (AMD EPYC)."]}}